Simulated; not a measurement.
{"defect": "In in place of Al", "place": "0.9 Å into the amorphous Al₂O₃ from interface 2, amorphous InGaZn₄O₇ over amorphous Al₂O₃", "stack": "amorphous Al₂O₃ on amorphous InGaZn₄O₇", "series": ["In on the Al site of amorphous Al₂O₃ in a stack of amorphous Al₂O₃ on amorphous InGaZn₄O₇, by its depth at interface 2, amorphous InGaZn₄O₇ over amorphous Al₂O₃"], "model": "The clean cell has 273 atoms and is 11.0 × 11.0 Å in the plane. It repeats 14 Å of amorphous InGaZn₄O₇ and 11 Å of amorphous Al₂O₃, with no vacuum. The periodic stack has 14 Å of amorphous InGaZn₄O₇ and 11 Å of amorphous Al₂O₃, with two abrupt interfaces and no hydrogen. Both glasses were melted and quenched together, with walls to keep their cations from mixing, on the learned potential NEP89, and then annealed on the learned potential PET-MAD, while a restraint kept the layers from polarising along the normal. This one was chosen from 10 that r²SCAN relaxed, by their energies, gaps, built-in fields and odd coordinations. r²SCAN aged it by keeping whichever of 490 local disturbances lowered it, and relaxed its atoms and its period at a fixed area. The disorder of so small a cell leaves a built-in field of about 0.6 V/nm in the amorphous Al₂O₃, in r²SCAN. It is one model of many possible local structures.", "method": "Plane-wave PAW DFT in our DFT code, with waves that fade out about a cutoff of 510 eV and end at 561, the one k-point (¼, ¼, ¼) and 0.01 eV of Gaussian smearing. The meta-GGA r²SCAN and the screened hybrid HSE06 each relaxed all the atoms, at a fixed lattice. The learned potential PET-MAD, which knows no charge, relaxed 44 starts near this site and proposed 12 forms. Rough neutral single points, and then the relaxed states' orbitals, suggested which charges could be stable with the Fermi level between about -0.2 and 4.1 eV on HSE06's scale below. No charge past ±4 was tried, nor past ±2 in a cell that differs from the clean one only by an O atom or an added H. r²SCAN relaxed the likeliest forms, and some that were built by rule, with the charge 0 or −1. In each charge that it held, it also relaxed any new form among the lowest two that another learned potential found from those forms and 32 or more distortions. That search had two rounds, whose starts and forms are counted together, repeats included. The second had more and other distortions, and handed up to twice as many forms to r²SCAN. HSE06 relaxed the lowest of them and further starts, with the charge 0 or −1. Each charge's lowest state was then solved again, in every functional, with a free spin and a search for lower electronic states. A charge counts only if it stays at the defect. Its periodic images are removed by this study's own solution of Komsa and Pasquarello's model, with a Gaussian charge and a fitted dipole between layers of calculated permittivity, lined up at the far atoms. As a check, HSE06 relaxed each state again in a cell of twice the area, without that search. A layer's band edges are calculated apart, in the same functional on a k-mesh, and lined up by the potential at its inner atoms. They are the bulk material's, and lack a thin layer's confinement, though a monolayer's are those of the lone sheet. A crystal's have r²SCAN's shift from spin–orbit coupling, which nothing else has, and a glass's lie in the tails of its bands. No energy has vibrations or temperature.", "known_errors": "Against 10 measured levels of dangling bonds at Si and SiC under SiO₂, HSE06 was 0.58 eV off on average (28% of the gap). That failed our check, as it did no better between like cases than predicting no change. On Si its +1/0 levels were on average 0.31 eV too low (28%), and its 0/−1 levels 0.13 eV too high (12%). On SiC those of a C adatom over a second-layer C, which may not be the measured centre, were 2.01 eV too high (62%). Against 46 measured levels of main-group defects in bulk crystals, placed in the middle of such stacks' channels, HSE06 gave a value for 43, and was 0.13 eV off on average (7% of the gap). That missed our marks, but beat predicting no change between like cases. Against 24 measured levels of transition metals placed likewise, HSE06 was 0.18 eV off on average (13% of the gap). That passed our check. Against 9 measured levels in insulators, which are less surely assigned, HSE06 gave a value for 7, and was 0.54 eV off on average (8% of the insulator's calculated gap), mostly too low. That missed our marks, but beat predicting no change between like cases. Against 36 measured valence offsets at insulators, HSE06 was 0.73 eV off on average (36% of their size), mostly too low. That missed our marks, but beat predicting no change between like cases. HSE06's isotropic hyperfine couplings were a median of 22% from 9 measured ones. That missed our marks, but beat predicting no change between like cases. A 4×4 k-mesh moved r²SCAN's formation energies of seven defects by up to 0.03 eV (about 1%) in a stack on Si that is 12 Å wide, and a Si vacancy's by 0.18 eV (about 5%) in one of 11 Å. The search for forms had one round unless the method says two, and it can miss a lower one, above all in a glass. After one round, a harder search put some charge over 0.1 eV lower in r²SCAN in 18 of 70 random defects, by 0.55 eV on average (19% of those formation energies) and up to 1.3. After two, a third round did so in 8 of 50 others, by 0.47 eV on average (23% of those formation energies) and up to 1.0. A state with fewer than two unpaired electrons had our DFT code's light search for lower electronic states, and its standard one lowered none of 180 such states. In 139 defects, VASP's r²SCAN levels on the same structures differed by 0.02 eV on average (0.8% of the first layer's HSE06 gap).", "notes": ["None of the other charges that were tried gave HSE06 a deep level in that range. This cell can't show a shallow level.", "The defect may have further levels in its own layer's wider gap, since a charge whose orbital lies in the bands of amorphous InGaZn₄O₇ can't be kept on it here."], "conventions": "Edges, levels and orbitals count from each functional's own valence edge of amorphous InGaZn₄O₇, where that layer comes nearest to the defect. A formation energy has the Fermi level there, and exchanges atoms with tetragonal In and fcc Al. A solid element has its r²SCAN structure, a dense k-mesh, and no spin unless it's Cr, Mn, Fe, Co or Ni. A hybrid's energy for a metal is a doubtful zero, as the program often warned there of an unstable state, and its search lowered Co and Ni by 0.1 to 0.3 eV an atom. Atoms keep their numbers in the clean stack. The near atoms' places count from the defect's centre, with z across the layers. Each is at its periodic image nearest that, so a bond may cross the cell's edge. An IAO charge is an atom's charge in our DFT code's intrinsic atomic orbitals.", "the_site_in_the_clean_stack_in_HSE06": {"atoms": [{"atom": "Al177", "bonds_angstrom": ["O 1.774", "O 1.814", "O 1.822", "O 1.887", "O 2.000"], "iao_charge": 1.27}]}, "band_edges_eV": {"HSE06": {"amorphous InGaZn₄O₇": {"valence": 0.0, "conduction": 2.47}, "amorphous Al₂O₃": {"valence": -0.05, "conduction": 5.39}}, "HISS": {"amorphous InGaZn₄O₇": {"valence": 0.0, "conduction": 3.4}, "amorphous Al₂O₃": {"valence": -0.14, "conduction": 6.36}}, "TASK": {"amorphous InGaZn₄O₇": {"valence": 0.0, "conduction": 2.25}, "amorphous Al₂O₃": {"valence": -0.24, "conduction": 5.88}}, "r²SCAN": {"amorphous InGaZn₄O₇": {"valence": 0.0, "conduction": 1.32}, "amorphous Al₂O₃": {"valence": -0.09, "conduction": 4.28}}}, "lowest held charges as the Fermi level rises through the gap of amorphous InGaZn₄O₇": {"HSE06": ["0"], "HISS": ["0"], "TASK": ["0"], "r²SCAN": ["0"]}, "charge_states": [{"charge": "0", "formation_energy_eV": {"HSE06": 4.46, "HISS": 4.56, "r²SCAN": 4.25}, "in_HSE06": {"net_spin_moment_mu_B": 0, "atoms": [{"atom": "In274", "bonds_angstrom": {"O132": 2.012, "O254": 2.053, "O240": 2.065, "O84": 2.122, "O267": 2.192}, "iao_charge": 1.24}], "new_bonds_angstrom": {"O84–In274": 2.12, "O132–In274": 2.01, "O240–In274": 2.07, "O254–In274": 2.05, "O267–In274": 2.19}, "largest_move_of_a_host_atom_angstrom": {"within 5 Å": 0.34, "beyond": 0.12}, "included_correction_for_periodic_images_eV": 0.0, "near_atoms_angstrom": {"In274": [0.0, 0.0, 0.0], "O132": [1.47, 1.11, -0.82], "O254": [-0.15, -1.06, -1.75], "O240": [0.93, -1.28, 1.32], "O84": [-0.94, 0.75, 1.75], "O267": [-2.12, -0.17, -0.52], "O238": [-0.85, 2.23, -1.57], "Al154": [-1.79, -1.8, -1.54], "Al150": [0.77, 1.52, -2.45], "Zn26": [-2.66, -0.38, 1.35], "Ga1": [-1.18, 2.54, 1.5], "In17": [-0.02, -0.59, 3.17], "Al173": [2.99, 0.27, -1.23], "Al165": [1.29, -1.7, -2.46], "Al191": [-2.69, 1.54, -1.23], "O135": [-1.18, -3.11, -0.38], "O107": [2.67, -1.52, -1.33]}}, "change of HSE06's formation energy in a cell of twice the area, eV": -0.03, "higher_forms_without_the_electronic_search": {"r²SCAN": [{"eV_higher": 0.05, "net_spin_moment_mu_B": 0, "new_bonds_angstrom": {"O84–In274": 2.11, "O132–In274": 2.08, "Al150–O254": 1.94, "Al169–O204": 1.95, "O240–In274": 2.06, "O254–In274": 2.22, "O267–In274": 2.2}, "broken_bonds_angstrom": {"In20–O139": 2.87, "Al150–O204": 3.57}}]}}], "to_add_to_HSE06's_formation_energies_eV": {"with Al from amorphous Al₂O₃ that is in equilibrium with the element O": -7.49}, "charges_tried_and_not_held": {"HSE06": {"−1": "an electron lay in the stack's own empty states, wholly or in part"}, "r²SCAN": {"−1": "an electron lay in the stack's own empty states, wholly or in part"}}, "agreement_of_the_functionals": {"formation_energies_of_one_sign": "1 of 1"}, "run_times": ["r²SCAN relaxation in our DFT code, 8 runs (273 atoms): 41 to 1,040 s each on 16 vCPUs (AMD EPYC, Intel Xeon, Intel Xeon 6975P-C, Intel Xeon Platinum 8488C).", "search of the defect's forms with the learned potential PET-MAD, 2 runs (273 atoms): 235 to 267 s each on 16 vCPUs (AMD EPYC, Intel Xeon).", "r²SCAN single point with a search for lower states in our DFT code, 2 runs (273 atoms): 156 to 331 s each on 16 vCPUs (AMD EPYC, Intel Xeon).", "r²SCAN rough single points on the proposed forms in our DFT code, 4 runs (273 atoms): 57 to 147 s each on 16 vCPUs (AMD EPYC, Intel Xeon).", "relaxations with a learned potential, and not DFT, 2 runs (273 atoms): 7 s each on one shared H100.", "HSE06 relaxation in our DFT code, 2 runs (273 atoms): 400 to 595 s each on 16 vCPUs (AMD EPYC).", "HSE06 single point with a search for lower states in our DFT code, 2 runs (273 atoms): 607 to 758 s each on 32 vCPUs (AMD EPYC).", "HSE06 relaxation in our DFT code (273 atoms): 784 s on 32 vCPUs (AMD EPYC 9755).", "HISS single point with a search for lower states in our DFT code, 2 runs (273 atoms): 625 to 830 s each on 32 vCPUs (AMD EPYC).", "TASK single point with a search for lower states in our DFT code, 2 runs (273 atoms): 135 to 483 s each on 16 vCPUs (AMD EPYC, Intel Xeon).", "HSE06 relaxation in our DFT code (546 atoms): 30 s on one H200.", "HSE06 relaxation in our DFT code (546 atoms): 60 s on one H100."]}